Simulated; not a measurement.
{"formula": "K2UNp2S6", "space_group": "C2/m", "property": "magnetic ground state among collinear orders", "method": {"name": "r²SCAN+rVV10", "program": "dft", "known_error": "On compounds of Ce, Yb and the actinides in our tests, it told rightly whether a magnet has a net moment or is an antiferromagnet in 29 of 41, and gave moments to 30 of 43 that have no magnetic order."}, "notes": ["The moments are spins alone, and a site's is that within a sphere whose radius is about 0.4 of its atom's shortest bond.", "A label such as S1 counts that element's sites, in the structure's order.", "A partly filled 5f shell has several states in r²SCAN, and a calculation can end in one that is up to 0.1 eV per atom above the lowest, with another gap and another ranking of the magnetic orders.", "The moments on uranium and neptunium are the spins alone, without the orbital moment, which opposes the spin and is usually as large or larger. The real moments on uranium and neptunium, and their order, may be quite different, or they may vanish.", "The fillings of the 5f orbitals in these states weren't compared, so some of the difference between them may not be a coupling of the spins.", "r²SCAN puts the filled 5f levels of uranium and neptunium too high and the empty ones too low, so the real gap may be much wider than r²SCAN's."], "caution": "Some of these results are doubtful; see the notes after them.", "values": {"magnetic_order": "ferrimagnetic", "kind_of_order_is_decided_in_this_method": false, "net_moment_μB_per_formula_unit": 2.0, "magnetisation_T": 0.073, "site_moments_μB": {"U": 1.93, "Np": [3.55, -3.61], "S1": -0.03}, "list_of_orders": [{"order": "the ground state's order (spins opposed in all of the Np–Np pairs at 4.03 Å, half of the Np–U pairs at 4.07 Å, half at 4.09 Å and half at 7.70 Å)", "energy_meV_per_magnetic_atom": -52}, {"order": "spins opposed in none of the Np–Np pairs at 4.03 Å, none of the Np–U pairs at 4.07 Å, all at 4.09 Å and all at 7.70 Å", "energy_meV_per_magnetic_atom": -48}, {"order": "spins opposed in none of the Np–Np pairs at 4.03 Å, none of the Np–U pairs at 4.07 Å, all at 4.09 Å and none at 7.70 Å", "energy_meV_per_magnetic_atom": -47}, {"order": "Np opposed to U (spins opposed in none of the Np–Np pairs at 4.03 Å, all of the Np–U pairs at 4.07 Å, all at 4.09 Å and all at 7.70 Å)", "energy_meV_per_magnetic_atom": -20}, {"order": "parallel spins", "energy_meV_per_magnetic_atom": 0}]}, "structure": {"cell": {"a": 7.103, "b": 12.311, "c": 7.703, "beta": 107.95}, "sites": [["K", "4g", 0, 0.1687, 0], ["U", "2c", 0, 0, 0.5], ["Np", "4h", 0, 0.3337, 0.5], ["S", "4i", 0.2527, 0, 0.3004], ["S", "8j", 0.2287, 0.1647, 0.7004]], "relaxed_in": "r²SCAN+rVV10", "starting_structure": "a calculated one from the Alexandria database"}, "ground_state": {"method": "r²SCAN+rVV10", "program": "dft", "energy_above_hull_meV_per_atom": 41}, "notes_on_the_results": {"notes": ["By their coarse meshes of k-points, the list's energies can be several meV off.", "The magnetic order is undecided, since most of the net moment is that of U spins, alone or in chains or layers, on which the other spins' couplings largely cancel, and no order was obtained that differs only in that these alternate. The values are for the one that ends lowest. Spins are opposed in all of the Np–Np pairs at 4.10 Å and in half of the Np–U pairs at 4.10 Å.", "This is the lowest state found from 12 collinear starts. The list's distances and energies, per U or Np atom, are from rougher runs with fewer k-points, on the structure relaxed from parallel spins. With the two compared states relaxed and with the full k-points, this state lies 67 meV per U or Np atom below parallel spins. The list leaves out further states, from −41 up. In the list, the state at 0 is a metal.", "Its bands and formation energy have no values with spin–orbit coupling, since the further runs for that didn't find the crystal's gap again, even without the coupling.", "The sizes of their spin moments in μB with the coupling, and in brackets without it, are: U 1.80 (1.93), Np 3.40 (3.59), net 1.87 (2.00) per formula unit."]}}